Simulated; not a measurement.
{"step": "Co(Cp)* → Co* + (Cp)*", "abbreviations": {"Cp": "cyclopentadienyl, C5H5"}, "face": "CoSi₂(111)", "about": "Part of a network of reactions for the thermal atomic layer deposition of CoSi2 on itself. The slab was cut from the crystal at rev-vdW-DF2's lattice (a = 5.349 Å), and is 10.7 Å thick, with its lowest 50% of atoms held and Si outermost. In rev-vdW-DF2 it had the lowest surface energy of 18 endings of 9 low-index faces that aren't polar, each in its smallest cell, at chemical potentials midway between those of the film's equilibria with its two neighbouring solids. In rev-vdW-DF2's tests of this slab with Cl, CO and an adatom, a finer k-mesh than the energies' moved an energy of adsorption by up to 0.02 eV (1.6%), a wider cell (where the site was the same) by 0.01 eV (1.2%), and more held layers by 0.09 eV (7.5%), where the percentages are of those energies' mean size.", "method": "Plane-wave PAW DFT in our DFT code. rev-vdW-DF2 made the structures and vibrations, from starts that learned potentials proposed, and r²SCAN+rVV10, optB88-vdW and RPBE are single points on those structures. optB88-vdW is close kin to rev-vdW-DF2, so their agreement shows little, and RPBE has no dispersion, so it binds large fragments too weakly. A star marks what is adsorbed. Each fragment is alone in its cell on a clean face, where a film that grows is crowded and rough. Energies are electronic, with no zero-point energy unless they say so. The slab is Co36Si72, with its lowest 54 atoms held, in a cell of 1.12 nm² by 27.5 Å, with a dipole correction. Its k-mesh is 2×2 shifted for structures and 3×3 shifted for energies, which are extrapolated from a Gaussian smearing of 0.2 eV. Each energy had a search for lower electronic states. rev-vdW-DF2's also tested for a magnet, and the other methods have spin only where it found one. Wavenumbers are with the slab held still, so by the reduced mass the stretch of a bond to one of its atoms is too low, by up to about half where that atom is much the lighter. Reactants and products are each at their lowest found, and apart, from runs that aren't among those timed here. Atoms count as bonded within 1.22 times the sum of their covalent radii plus 0.1 Å, and hollows of different stacking aren't told apart.", "search": "The learned potential PET-MAD began 32 scans, and refined the lowest, which it also tried at 24 other places. Another learned potential climbed from 32 copies of the lowest tops. DFT tried 2 of the lowest paths, and a lower one may exist. Moves between sites and conformers are taken to be faster than the step. One calculator jumped between all these structures, which is the likely cause of any warning on its trajectory's energy.", "known_errors": ["Against 15 barriers of small molecules on Ru, Rh, Ir and NiAl, derived from measurements (three are those of functionals that match molecular beams, one of them RPBE), the mean absolute error was 0.41 eV (46% of the mean size) in rev-vdW-DF2, 0.50 (55%) in r²SCAN+rVV10, 0.35 (39%) in optB88-vdW and 0.16 (18%) in RPBE. On average rev-vdW-DF2 put the 7 from the gas 0.56 eV (77%) too low, the 5 splittings on the surface 0.29 eV (31%) too low and the 3 recombinations 0.28 eV (22%) too high. In rev-vdW-DF2, 29 differences between them of over 0.2 eV (0.87 on average) were 58% off, and 86% had the right sign. So rev-vdW-DF2 missed our pass mark (0.2 eV and 25%, with differences under 50% off and 85% right in sign). RPBE met it. Trends between faces are barely tested. No measured case had a halogen, a precursor or a large ligand, or was on Mo or a silicide.", "In all 26 whole reactions that were checked against tabulated enthalpies (of metal halides, carbonyls and RuO₄), all four methods put the way from the gaseous precursor to the film too far uphill, by a mean 1.6 to 1.9 eV a molecule (47% to 57% of the mean size). Their spread doesn't show this error, and how it's shared among the steps is unknown.", "A random 162 steps were searched again on PET-MAD alone, about three times as hard and from another seed. In rev-vdW-DF2 its top was over 0.1 eV lower (about 14% of a typical barrier) in 24, and that much higher in 11. Only 10 of the lower ones were converged saddles that lead to the products, and those were at most 0.5 eV lower.", "As a test of the program alone, VASP made r²SCAN+rVV10 single points on the same structures for 1099 steps of smaller fragments without spin. Its barriers differed from our DFT code's by a mean 0.004 eV (0.6% of their mean size), and by at most 0.03."], "outcome": "The top is a saddle that was converged on DFT's forces, with a negative curvature along its mode. DFT relaxations from its two sides gave the structures before and after it. Those could stop at 0.05 eV/Å, so either may be a shelf and no true minimum.", "top_above_the_reactants_eV": {"rev-vdW-DF2": 1.43, "r²SCAN+rVV10": 1.45, "optB88-vdW": 1.29, "RPBE": 1.48, "range": "0.19 eV, 13% of their mean size (0.16 eV without RPBE)"}, "reaction_energy_eV": {"rev-vdW-DF2": 1.1, "r²SCAN+rVV10": 0.91, "optB88-vdW": 1.1, "RPBE": 1.25, "range": "0.34 eV, 31% of their mean size (0.19 eV without RPBE)", "signs": "agree"}, "rates": {"about": "By transition-state theory, at kT/h over the highest in free energy of the top and the two sides, with no tunnelling, diffusion or count of equivalent paths. Where two fragments meet, a constant is per site, and is to be multiplied by both coverages. The adsorbate's atoms vibrate harmonically on a rigid slab, with imaginary modes and those under 50 cm⁻¹ raised to that, which understates the entropy of what is loosely bound.", "°C": [200, 300, 400], "forward": {"rev-vdW-DF2_zero_point_change_to_the_top_eV": -0.07, "rev-vdW-DF2_prefactor_over_the_top_at_300_°C_per_s": "3.5e+12", "log10_rate_constant_per_s": {"rev-vdW-DF2": [-2.0, 0.6, 2.4], "r²SCAN+rVV10": [-2.3, 0.4, 2.2], "optB88-vdW": [-0.6, 1.7, 3.4], "RPBE": [-2.5, 0.1, 2.0], "range": [1.9, 1.6, 1.4], "range_without_RPBE": [1.7, 1.3, 1.2]}}, "backward": {"rev-vdW-DF2_zero_point_change_to_the_top_eV": -0.02, "rev-vdW-DF2_prefactor_over_the_top_at_300_°C_per_s": "1.2e+13", "log10_rate_constant_per_s": {"rev-vdW-DF2": [9.8, 10.4, 10.8], "r²SCAN+rVV10": [7.5, 8.5, 9.2], "optB88-vdW": [11.1, 11.5, 11.8], "RPBE": [10.9, 11.3, 11.6], "range": [3.6, 3.0, 2.6], "range_without_RPBE": [3.6, 3.0, 2.6]}}}, "in_rev-vdW-DF2": {"apart": {"Co(Cp)*": "Co to 3 Co and 4 Si", "Co*": "Co to 3 Co and 4 Si", "(Cp)*": "C to 1 Si; C to 1 Co and 1 Si (×2)"}, "along_the_path": {"before": {"eV_against_the_top_on_the_structures_mesh": -0.2, "parting_Co1–C4_Å": 2.06, "bonded": "Co to 3 Co and 4 Si; C to 1 Si"}, "top": {"eV_against_the_top_on_the_structures_mesh": 0.0, "parting_Co1–C4_Å": 2.69, "bonded": "Co to 3 Co and 4 Si; C to 1 Si"}, "after": {"eV_against_the_top_on_the_structures_mesh": -0.08, "parting_Co1–C4_Å": 3.71, "bonded": "Co to 3 Co and 4 Si; C to 1 Si"}}, "at_the_top": {"bonds_to_the_slab_Å": {"Co1–Si(s)": [2.25, 2.28, 2.3, 2.33], "Co1–Co(s)": [2.55, 2.56, 2.57], "C8–Si(s)": [2.07]}, "own_bonds_Å": {"C2–C4": 1.45, "C4–C6": 1.38, "C6–C8": 1.47, "C2–C10": 1.37, "C8–C10": 1.47}, "bader_charge_e": -0.6, "bader_charges_e": {"Co1": -0.14, "C2": -0.06, "C4": -0.09, "C6": -0.05, "C8": -0.45, "C10": -0.05}, "work_function_eV": {"clean": 5.15, "with_it": 4.66}, "d_band_centre_of_the_bonded_atoms_when_clean_eV": -1.26, "moment_of_the_cell_μB": 0.97, "largest_move_of_a_slab_atom_Å": 0.21, "wavenumbers_cm-1": "23i 67 95 128 166 193 198 205 235 559 603 699 743 790 804 823 868 887 951 977 1018 1057 1091 1212 1269 1356 1399 1482 2994 3061 3112 3115 3134", "structure_Å": "Co1 0.00 0.00 0.69; C2 -1.11 -2.19 2.86; H3 -0.15 -2.60 3.17; C4 -1.43 -0.77 2.82; H5 -0.78 0.04 3.18; C6 -2.76 -0.64 2.45; H7 -3.33 0.29 2.39; C8 -3.30 -1.97 2.14; H9 -4.32 -2.19 2.48; C10 -2.22 -2.90 2.50; H11 -2.31 -3.99 2.44; Si(s) 0.11 0.04 -1.56; Co(s) 1.94 -1.07 -0.62; Co(s) 0.08 2.19 -0.64; Co(s) -1.77 -1.06 -0.82; Si(s) 0.02 -2.23 0.10; Si(s) -1.87 1.13 0.03; Si(s) 1.98 1.13 0.21; Si(s) -3.64 -2.13 0.11"}}, "run_times": ["a search for a fragment's poses with the learned potential PET-MAD (119 atoms): 917 s on 16 vCPUs (AMD EPYC).", "a search for a step's saddles with the learned potential PET-MAD (119 atoms): 3,574 s on 16 vCPUs (AMD EPYC).", "rev-vdW-DF2 search for a saddle and its ends in our DFT code, with the learned potential PET-MAD choosing the steps (119 atoms): 1,701 s on 16 vCPUs (AMD EPYC).", "rev-vdW-DF2 relaxation of a slab in our DFT code (108 atoms): 32 s on 16 vCPUs (AMD EPYC).", "rev-vdW-DF2 single point on a slab in our DFT code, with a search for lower electronic states, 2 runs (108 atoms): 19 to 245 s each on 16 vCPUs (AMD EPYC).", "r²SCAN+rVV10 single point on a slab in our DFT code, with a search for lower electronic states (108 atoms): 115 s on 16 vCPUs (AMD EPYC).", "optB88-vdW single point on a slab in our DFT code, with a search for lower electronic states (108 atoms): 45 s on 16 vCPUs (AMD EPYC).", "RPBE single point on a slab in our DFT code, with a search for lower electronic states (108 atoms): 34 s on 16 vCPUs (AMD EPYC).", "searches for saddles and their ends with a learned potential, and not DFT (119 atoms): 20 s on one shared H100.", "rev-vdW-DF2 single point on a slab in our DFT code, with a search for lower electronic states (119 atoms): 289 s on 32 vCPUs (AMD EPYC).", "r²SCAN+rVV10 single point on a slab in our DFT code, with a search for lower electronic states (119 atoms): 431 s on 32 vCPUs (AMD EPYC).", "optB88-vdW single point on a slab in our DFT code, with a search for lower electronic states (119 atoms): 255 s on 32 vCPUs (AMD EPYC).", "RPBE single point on a slab in our DFT code, with a search for lower electronic states (119 atoms): 218 s on 32 vCPUs (AMD EPYC).", "rev-vdW-DF2 force constants of an adsorbate by finite differences in our DFT code, 2 runs (119 atoms): 1,007 to 1,367 s each on 16 vCPUs (AMD EPYC)."]}